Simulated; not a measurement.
{"formula": "Fe2(HPO3)3", "space_group": "P6_3/m", "property": "relaxed structure and formation energy", "method": {"name": "r²SCAN+U (U = 2.5 eV on Fe)", "program": "dft", "known_error": "On oxides and halides with a U in our tests, it missed measured formation enthalpies by 0.03 eV per atom and volumes by 1% on average. Its competing phases and elements may have used any of our builds. Put on one zero, their energies agreed within 0.13 meV per atom in nine of ten, but about one magnetic run in fifty ended in another state."}, "notes": ["A learned potential took the relaxation's first steps, and DFT finished it. No distortion of lower symmetry was looked for, except any that an order of spins or orbitals brings, so the crystal may be unstable against one.", "The hull is built from a list of measured and predicted phases of these elements, in the same method. Most of those were relaxed by a learned potential and then loosely by DFT, which in a few left the potential's cell as it was.", "The energies of the metals with a U, and of O₂, F₂ and Cl₂, each have a shift that is fitted to measured formation enthalpies.", "A label such as O1 counts that element's sites, in the structure's order.", "The formation energy is relative to Fe's fitted energy, H₂ molecules, black P (measured enthalpies usually start from red P or else from white P, which lies higher) and O₂'s fitted energy.", "Our list of phases has no other structure of this formula, so none was compared.", "In our tests on oxides, the gap in r²SCAN with a U missed measured ones by 0.5 eV on average, and was about as often too wide as too narrow.", "r²SCAN+U can choose the wrong magnetic order, or give one to a crystal that really has none."], "structure": {"cell": {"a": 8.055, "c": 7.4}, "sites": [["Fe", "4f", "1/3", "2/3", 0.0483], ["H", "6h", 0.0244, 0.1824, 0.25], ["P", "6h", 0.3554, 0.0465, 0.25], ["O", "6h", 0.1282, 0.5139, 0.25], ["O", "12i", 0.1632, 0.7308, 0.5779]], "relaxed_in": "r²SCAN+U (U = 2.5 eV on Fe)", "before_relaxation": {"source": "a measured one from the Crystallography Open Database", "space_group": "P6_3/m", "cell": {"a": 8.019, "c": 7.37}, "sites": [["Fe", "4f", "1/3", "2/3", 0.0478], ["H", "6h", 0.02, 0.188, 0.25], ["P", "6h", 0.354, 0.0464, 0.25], ["O", "6h", 0.1304, 0.5118, 0.25], ["O", "12i", 0.1628, 0.73, 0.578]]}}, "values": {"formation_energy_eV_per_atom": -1.783, "energy_above_hull_meV_per_atom": 65, "band_gap_eV": 3.07, "gap_is_direct": false, "least_direct_gap_eV": 3.11, "density_g_per_cm3": 2.81, "volume_Å3_per_atom": 12.23, "magnetic_order": "antiferromagnetic", "kind_of_order_is_decided_in_this_method": true, "net_moment_μB_per_formula_unit": 0.0, "dimensions_of_bonding": 3, "is_polar": false, "nearest_neighbours_Å": {"H–P": 1.4, "P–O": 1.52, "Fe–O": 1.93}, "neighbours": {"Fe": "6 O (3 at 1.93 and 3 at 2.11 Å) [FeO₆ octahedron, angles 75 to 99°]", "H": "1 P at 1.40 Å", "P": "1 H at 1.40 Å and 3 O (2 at 1.52 and 1 at 1.54 Å)", "O1": "1 P at 1.54 Å and 2 Fe at 2.11 Å", "O2": "1 P at 1.52 Å and 1 Fe at 1.93 Å (P–O–Fe 143°)"}, "shortest_distances_of_other_pairs_Å": {"Fe–Fe": 2.98}, "lowest_mixture_of_other_formulas": [{"formula": "Fe2P2O7", "space_group": "P2_1/c", "share_of_atoms": 0.404, "formation_energy_eV_per_atom": -2.231, "structure_is_from": "the Materials Project"}, {"formula": "FeH2P2O7", "space_group": "C2/c", "share_of_atoms": 0.353, "formation_energy_eV_per_atom": -2.018, "structure_is_by_analogy": true}, {"formula": "Fe2P2O7·2H2O", "space_group": "P2_1/c", "share_of_atoms": 0.125, "formation_energy_eV_per_atom": -1.842, "structure_is_from": "the Materials Project"}, {"formula": "PH3", "space_group": "Pnma", "share_of_atoms": 0.118, "formation_energy_eV_per_atom": -0.032, "structure_is_from": "our own calculations"}], "energy_above_that_mixture_meV_per_atom": 65}, "measured": ["Measured at an unlisted temperature: a = 8.019 Å and c = 7.370 Å (Kovrugin et al., The Journal of Physical Chemistry C, 2016; COD 1542289). The relaxed volume is 1.3% larger. In the measured cell, the relaxed fractional coordinates put every atom within 0.07 Å of its measured place.", "Measured: volume 12.07 Å³/atom (293 K, diffraction).", "Measured: volume 12.10 Å³/atom (diffraction)."], "notes_on_the_results": {"notes": ["Through its 6 O, Fe shares a face with 1 Fe, and corners with 6 P. Through its 1 H and 3 O, P shares corners with 4 Fe.", "The relaxed crystal is itself among the listed phases, one from the Materials Project, and the Materials Project or the COD lists a sample in its space group.", "Occupations of the d shells' natural orbitals, out of 1 for each spin, with U = 2.5 eV on Fe: Fe, majority 1.00, 0.99 × 4 and minority 0.22 × 2, 0.09 × 2, 0.08.", "The band gap is indirect, from a point near k = (0.26, 0.37, 0.07) to Γ. The least direct gap lies at a point near k = (0.19, 0.37, 0.02). Here k is in the reciprocal axes of the conventional cell."]}, "run_times": {"relaxation_and_ground_state": ["The learned potential PET-OMat, first guess at the structure, which DFT may not use (34 atoms): 15 s on 4 vCPUs (AMD EPYC).", "r²SCAN+U single point, 5 runs (34 atoms, spin-polarised): from 16 s (3×3×3 k-mesh, light settings) to 26 s (36 k-points) on 4 vCPUs (AMD EPYC), summing to 1.8 min.", "r²SCAN+U single point, 12 runs (spin-polarised): from 9 s (34 atoms, 3×3×3 k-mesh, light settings) to 48 s (68 atoms, 32 k-points, light settings) on 16 vCPUs (AMD EPYC), summing to 4.4 min.", "r²SCAN+U relaxation (34 atoms, 3×3×3 k-mesh, spin-polarised, 8 steps): 18 s on 16 vCPUs (AMD EPYC).", "r²SCAN+U single point (34 atoms, 3×3×3 k-mesh, light settings): 15 s on 4 vCPUs (AMD EPYC).", "r²SCAN+U single point with band energies, 3 runs (34 atoms, 5×5×5 k-mesh, spin-polarised): from 23 s (bands at 21 k-points) to 43 s (bands at 50 k-points) on 16 vCPUs (AMD EPYC), summing to 92 s.", "Together these used 1.8 vCPU-hours."]}}